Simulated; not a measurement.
{"formula": "Ca3AlSb3", "space_group": "Pnma", "property": "phonon spectrum", "method": {"name": "harmonic phonons by finite displacements in r²SCAN+rVV10", "program": "The DFT code for the forces and phonopy 4.13 for the interpolation, with our own scripts for the force constants and sums", "known_error": "In our tests of r²SCAN on insulators without moments, the highest optical frequency at Γ, without any longitudinal shift, was typically 1.3% from the measured one (91 crystals) and the entropy at 298 K 1.2% (62), with nine in ten within about 6 and 4%, but one soft polar mode was 30% too low."}, "notes": ["The force constants are from frozen waves at 8 distinct wavevectors, on a superlattice that is at least 8 Å across.", "The LO–TO splitting is from Born charges and ε∞ found by perturbation theory with r²SCAN.", "On a superlattice under 10 Å across the displacements may be off by 5% or more, since it has few of the long waves on which they rest.", "The sums over the modes are given whether or not the crystal survives to each temperature, and leave out anharmonicity and thermal expansion.", "An instability between the calculated wavevectors could be missed, as could a weak one to a uniform strain.", "The Debye temperature is that of a Debye spectrum with the same mean frequency, and can lie far from the usual one, which rests on the sound waves.", "The dispersion's lines are in the reciprocal axes of the conventional cell, and run from Γ up to the wave that doubles the primitive cell. A point with * is interpolated, which is least sure for the lowest branches, and can make a real mode imaginary. At ζ = 0 the longitudinal modes have their shift for that direction. On a superlattice under 10 Å across, a low mode with * can be off by half or more, as one was in our test of HfVGe.", "Wavevectors q are in the reciprocal axes of the conventional cell.", "The values leave out spin–orbit coupling.", "The remaining notes are on the crystal's structure and ground state.", "Without spin–orbit coupling, a narrow gap in r²SCAN+rVV10 of a compound of Sb, Te, Hg or Tl can be too wide as well as too narrow.", "With spin–orbit coupling a gap in r²SCAN+rVV10 is usually too narrow, so it needn't be nearer the real one than the gap without."], "caution": "The crystal's structure or ground state is in some doubt; see the notes after the results.", "values": {"has_imaginary_modes": false, "highest_frequency_cm-1": 308, "optical_frequencies_at_gamma_cm-1": [44, 48, 53, 53, 58, 59, 60, 64, 64, 67, 68, 72, 75, 78, 78, 79, 80, 83, 87, 87, 90, 90, 94, 95, 97, 99, 101, 102, 107, 121, 122, 122, 122, 126, 132, 133, 139, 140, 143, 146, 146, 147, 148, 150, 153, 154, 154, 160, 160, 165, 165, 165, 166, 171, 172, 172, 178, 180, 183, 184, 187, 187, 189, 197, 200, 200, 201, 207, 217, 255, 258, 260, 262, 262, 262, 268, 271, 300, 304, 307, 307], "frequencies_at_zone_boundary_cm-1": {"q = (0, 0, 1/2)": [29, 29, 29, 29, 45, 45, 54, 54, 55, 55, 63, 63, 69, 69, 70, 70, 80, 80, 82, 82, 84, 84, 87, 87, 94, 94, 96, 96, 100, 100, 106, 106, 120, 120, 125, 125, 130, 130, 134, 134, 142, 142, 147, 147, 149, 149, 151, 151, 153, 153, 163, 163, 164, 164, 169, 169, 172, 172, 178, 178, 184, 184, 188, 188, 188, 188, 200, 200, 204, 204, 208, 208, 261, 261, 262, 262, 262, 262, 269, 269, 304, 304, 307, 307], "q = (1/2, 0, 0)": [33, 33, 33, 33, 51, 51, 51, 51, 56, 56, 63, 63, 69, 69, 72, 72, 79, 79, 80, 80, 85, 85, 91, 91, 92, 92, 92, 92, 99, 99, 102, 102, 122, 122, 123, 123, 127, 127, 136, 136, 143, 143, 147, 147, 150, 150, 154, 154, 157, 157, 161, 161, 162, 162, 163, 163, 170, 170, 173, 173, 185, 185, 187, 187, 195, 195, 200, 200, 204, 204, 214, 214, 257, 257, 261, 261, 262, 262, 270, 270, 304, 304, 307, 307], "q = (1/2, 0, 1/2)": [39, 39, 39, 39, 41, 41, 43, 43, 65, 65, 67, 67, 71, 71, 71, 71, 74, 74, 79, 79, 86, 86, 86, 86, 91, 91, 92, 92, 99, 99, 107, 107, 122, 122, 123, 123, 130, 130, 134, 134, 143, 143, 146, 146, 149, 149, 154, 154, 159, 159, 159, 159, 163, 163, 164, 164, 168, 168, 172, 172, 185, 185, 187, 187, 199, 199, 200, 200, 206, 206, 207, 207, 261, 261, 261, 261, 262, 262, 268, 268, 305, 305, 306, 306], "q = (0, 1/2, 1/2)": [58, 58, 63, 63, 67, 67, 72, 72, 77, 77, 78, 78, 80, 80, 85, 85, 87, 87, 89, 89, 89, 89, 97, 97, 98, 98, 105, 105, 109, 109, 110, 110, 121, 121, 125, 125, 130, 130, 130, 130, 143, 143, 143, 143, 148, 148, 151, 151, 156, 156, 161, 161, 162, 162, 172, 172, 172, 172, 180, 180, 181, 181, 183, 183, 185, 185, 187, 187, 194, 194, 207, 207, 248, 248, 254, 254, 278, 278, 279, 279, 290, 290, 298, 298], "q = (0, 1/2, 0)": [59, 59, 64, 64, 69, 69, 72, 72, 76, 76, 76, 76, 81, 81, 83, 83, 88, 88, 90, 90, 92, 92, 92, 92, 100, 100, 103, 103, 109, 109, 113, 113, 121, 121, 126, 126, 129, 129, 130, 130, 140, 140, 148, 148, 149, 149, 152, 152, 152, 152, 161, 161, 161, 161, 173, 173, 175, 175, 179, 179, 181, 181, 182, 182, 185, 185, 188, 188, 194, 194, 207, 207, 248, 248, 254, 254, 277, 277, 279, 279, 290, 290, 299, 299], "q = (1/2, 1/2, 1/2)": [63, 63, 63, 63, 72, 72, 72, 72, 75, 75, 75, 75, 84, 84, 84, 84, 87, 87, 87, 87, 91, 91, 91, 91, 98, 98, 98, 98, 111, 111, 111, 111, 124, 124, 124, 124, 130, 130, 130, 130, 144, 144, 144, 144, 150, 150, 150, 150, 158, 158, 158, 158, 166, 166, 166, 166, 176, 176, 176, 176, 180, 180, 180, 180, 187, 187, 187, 187, 202, 202, 202, 202, 252, 252, 252, 252, 279, 279, 279, 279, 294, 294, 294, 294], "q = (1/2, 1/2, 0)": [64, 64, 64, 64, 70, 70, 70, 70, 78, 78, 78, 78, 83, 83, 83, 83, 86, 86, 86, 86, 91, 91, 91, 91, 97, 97, 97, 97, 112, 112, 112, 112, 124, 124, 124, 124, 130, 130, 130, 130, 143, 143, 143, 143, 150, 150, 150, 150, 159, 159, 159, 159, 167, 167, 167, 167, 176, 176, 176, 176, 180, 180, 180, 180, 187, 187, 187, 187, 203, 203, 203, 203, 252, 252, 252, 252, 278, 278, 278, 278, 294, 294, 294, 294]}, "dispersion_cm-1": {"(ζ, 0, 0)": {"ζ = 0": [0, 0, 0, 44, 48, 53, 53, 58, 59, 60, 64, 65, 67, 68, 72, 75, 78, 78, 79, 80, 83, 87, 87, 90, 90, 94, 95, 97, 99, 101, 102, 107, 122, 122, 122, 122, 126, 132, 133, 139, 140, 143, 146, 146, 148, 150, 152, 153, 154, 154, 160, 160, 165, 165, 166, 166, 171, 172, 172, 180, 183, 184, 185, 187, 189, 197, 199, 200, 201, 207, 212, 217, 255, 258, 260, 261, 261, 262, 270, 271, 304, 305, 307, 307], "ζ = 1/4*": [17, 17, 27, 46, 47, 47, 51, 56, 57, 57, 65, 66, 68, 73, 74, 75, 75, 77, 78, 80, 81, 87, 89, 89, 90, 94, 94, 97, 97, 100, 102, 105, 121, 122, 122, 123, 126, 130, 134, 138, 141, 145, 145, 146, 148, 151, 152, 154, 154, 157, 159, 160, 164, 164, 164, 166, 170, 171, 173, 175, 184, 185, 186, 188, 192, 196, 198, 201, 202, 206, 212, 216, 256, 257, 260, 261, 262, 262, 270, 271, 304, 305, 307, 308], "ζ = 1/2": [33, 33, 33, 33, 51, 51, 51, 51, 56, 56, 63, 63, 69, 69, 72, 72, 79, 79, 80, 80, 85, 85, 91, 91, 92, 92, 92, 92, 99, 99, 102, 102, 122, 122, 123, 123, 127, 127, 136, 136, 143, 143, 147, 147, 150, 150, 154, 154, 157, 157, 161, 161, 162, 162, 163, 163, 170, 170, 173, 173, 185, 185, 187, 187, 195, 195, 200, 200, 204, 204, 214, 214, 257, 257, 261, 261, 262, 262, 270, 270, 304, 304, 307, 307]}, "(0, ζ, 0)": {"ζ = 0": [0, 0, 0, 44, 48, 53, 53, 58, 59, 60, 64, 64, 67, 68, 72, 75, 78, 78, 79, 80, 83, 87, 87, 90, 90, 94, 96, 97, 99, 101, 102, 107, 121, 122, 122, 122, 126, 132, 133, 139, 140, 143, 146, 146, 147, 148, 150, 154, 154, 157, 160, 160, 165, 165, 165, 166, 171, 172, 172, 178, 180, 183, 184, 187, 189, 197, 200, 200, 201, 207, 215, 217, 255, 258, 261, 261, 262, 268, 271, 273, 300, 304, 307, 307], "ζ = 1/4*": [47, 47, 54, 60, 61, 61, 62, 64, 66, 69, 69, 70, 74, 75, 75, 76, 85, 86, 87, 90, 90, 93, 94, 94, 97, 98, 99, 99, 104, 107, 109, 109, 119, 119, 120, 121, 125, 127, 130, 134, 140, 141, 142, 145, 150, 154, 155, 156, 156, 158, 159, 161, 164, 166, 167, 167, 168, 170, 172, 177, 180, 180, 182, 184, 192, 192, 195, 199, 200, 203, 207, 210, 251, 254, 258, 262, 277, 280, 282, 283, 288, 290, 291, 293], "ζ = 1/2": [59, 59, 64, 64, 69, 69, 72, 72, 76, 76, 76, 76, 81, 81, 83, 83, 88, 88, 90, 90, 92, 92, 92, 92, 100, 100, 103, 103, 109, 109, 113, 113, 121, 121, 126, 126, 129, 129, 130, 130, 140, 140, 148, 148, 149, 149, 152, 152, 152, 152, 161, 161, 161, 161, 173, 173, 175, 175, 179, 179, 181, 181, 182, 182, 185, 185, 188, 188, 194, 194, 207, 207, 248, 248, 254, 254, 277, 277, 279, 279, 290, 290, 299, 299]}, "(0, 0, ζ)": {"ζ = 0": [0, 0, 0, 44, 48, 53, 53, 58, 59, 60, 64, 64, 67, 68, 72, 75, 78, 79, 79, 80, 83, 87, 88, 90, 90, 94, 95, 97, 99, 101, 102, 107, 121, 122, 122, 126, 126, 132, 133, 139, 140, 146, 146, 147, 148, 148, 150, 153, 154, 154, 160, 165, 165, 165, 166, 168, 172, 172, 178, 180, 183, 184, 187, 187, 189, 191, 197, 200, 200, 201, 207, 217, 255, 260, 261, 261, 262, 267, 268, 271, 300, 305, 307, 307], "ζ = 1/4*": [15, 15, 24, 40, 41, 53, 54, 56, 57, 60, 64, 64, 65, 68, 69, 73, 78, 80, 81, 81, 82, 87, 87, 87, 92, 94, 95, 97, 99, 100, 104, 107, 120, 121, 123, 127, 128, 132, 132, 137, 141, 144, 147, 148, 148, 149, 150, 153, 153, 154, 161, 163, 165, 165, 167, 169, 171, 172, 177, 179, 183, 184, 187, 187, 189, 190, 200, 200, 201, 202, 207, 215, 258, 260, 261, 262, 262, 267, 267, 270, 301, 305, 307, 307], "ζ = 1/2": [29, 29, 29, 29, 45, 45, 54, 54, 55, 55, 63, 63, 69, 69, 70, 70, 80, 80, 82, 82, 84, 84, 87, 87, 94, 94, 96, 96, 100, 100, 106, 106, 120, 120, 125, 125, 130, 130, 134, 134, 142, 142, 147, 147, 149, 149, 151, 151, 153, 153, 163, 163, 164, 164, 169, 169, 172, 172, 178, 178, 184, 184, 188, 188, 188, 188, 200, 200, 204, 204, 208, 208, 261, 261, 262, 262, 262, 262, 269, 269, 304, 304, 307, 307]}}, "density_of_states": {"bin_width_cm-1": 20, "percent_of_modes": [0, 1, 5, 12, 15, 6, 9, 12, 12, 9, 4, 0, 4, 4, 5, 1]}, "mean_frequency_cm-1": 147, "mean_frequency_by_element_cm-1": {"Ca": 157, "Al": 248, "Sb": 104}, "debye_temperature_of_the_mean_frequency_K": 282, "widest_gap_cm-1": 31, "branch_groups": [{"branches": 72, "range_cm-1": [0, 217], "kinetic_energy_percent": {"Sb": 49, "Ca": 48}}, {"branches": 12, "range_cm-1": [248, 308], "kinetic_energy_percent": {"Al": 81, "Ca": 11}}], "zero_point_energy_meV_per_atom": 27.3, "vibrational_free_energy_meV_per_atom": {"50 K": 27, "100 K": 22, "200 K": 0, "298 K": -34, "600 K": -179, "1000 K": -432}, "vibrational_entropy_J_per_K_mol_atoms": {"50 K": 4.7, "100 K": 13.8, "200 K": 27.8, "298 K": 37.1, "600 K": 54.1, "1000 K": 66.7}, "isochoric_heat_capacity_J_per_K_mol_atoms": {"50 K": 9.0, "100 K": 17.3, "200 K": 22.4, "298 K": 23.7, "600 K": 24.6, "1000 K": 24.8}, "isochoric_specific_heat_at_298_K_J_per_g_K": 0.324, "mean_on_site_force_constant_N_per_m": {"Ca": 63, "Al": 104, "Sb": 93}, "rms_displacement_along_one_axis_at_298_K_Å": {"Ca": 0.111, "Al": 0.103, "Sb": 0.099}, "rms_displacement_along_one_axis_at_0_K_Å": {"Ca": 0.055, "Al": 0.055, "Sb": 0.04}, "rms_displacement_by_axis_at_298_K_Å": {"Ca": {"a": 0.109, "b": 0.11, "c": 0.113}, "Al": {"a": 0.103, "b": 0.097, "c": 0.107}, "Sb": {"a": 0.099, "b": 0.096, "c": 0.102}}}, "structure": {"cell": {"a": 12.851, "b": 4.486, "c": 14.225}, "sites": [["Ca", "4c", 0.0597, 0.25, 0.111], ["Ca", "4c", 0.2723, 0.25, 0.2797], ["Ca", "4c", 0.3492, 0.25, 0.9956], ["Al", "4c", 0.0667, 0.25, 0.7029], ["Sb", "4c", 0.0402, 0.25, 0.3509], ["Sb", "4c", 0.1128, 0.25, 0.8898], ["Sb", "4c", 0.2556, 0.25, 0.6194]], "relaxed_in": "r²SCAN+rVV10", "starting_structure": "a calculated one from the Materials Project"}, "ground_state": {"method": "r²SCAN+rVV10", "program": "dft", "energy_above_hull_meV_per_atom": 0, "magnetic_order": "none"}, "notes_on_the_results": {"notes": ["The optical frequencies at Γ are without the shift of the longitudinal modes, which takes none above the highest.", "The zone's boundary is listed only where a wave doubles the cell. The softest mode there has 73% of its kinetic energy on Sb and 23% on Ca, and moves the atoms mostly along b.", "The remaining notes are on the crystal's structure and ground state.", "The ground state's band edges weren't searched for again with spin–orbit coupling, so its gap with that may be too wide."]}, "run_times": {"this_property": ["r²SCAN+rVV10 single point, 115 runs: from 42 s (28 atoms, 96 k-points) to 2.9 min (56 atoms, 48 k-points) on 16 vCPUs (AMD EPYC), summing to 4.0 h.", "r²SCAN DFPT permittivity and Born charges with their ground state (28 atoms, 60 k-points, further k-points of its own for the field's response): 2.8 min on 16 vCPUs (Intel Xeon 6975P-C).", "phonopy, phonon spectrum and thermal properties from given force constants (28 atoms): 8 s on 4 vCPUs (Intel Xeon).", "phonopy, phonon density of states from given force constants (28 atoms): 2 s on 4 vCPUs (Intel Xeon).", "phonopy, phonon dispersion from given force constants (28 atoms): 2 s on 4 vCPUs (Intel Xeon).", "Together these used 65 vCPU-hours."]}}